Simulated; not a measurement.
{"formula": "CaMn3O(PO4)3", "space_group": "P2_1/m", "property": "relaxed structure and formation energy", "method": {"name": "r²SCAN+U (U = 1.7 eV on Mn)", "program": "dft", "known_error": "On oxides and halides with a U in our tests, it missed measured formation enthalpies by 0.03 eV per atom and volumes by 1% on average. Its competing phases and elements may have used any of our builds. Put on one zero, their energies agreed within 0.13 meV per atom in nine of ten, but about one magnetic run in fifty ended in another state."}, "notes": ["The hull is built from a list of measured and predicted phases of these elements, in the same method. Most of those were relaxed by a learned potential and then loosely by DFT, which in a few left the potential's cell as it was.", "The energies of the metals with a U, and of O₂, F₂ and Cl₂, each have a shift that is fitted to measured formation enthalpies.", "A label such as Mn1 counts that element's sites, in the structure's order.", "The formation energy is relative to fcc Ca, Mn's fitted energy, black P (measured enthalpies usually start from red P or else from white P, which lies higher) and O₂'s fitted energy.", "Our list of phases has no other structure of this formula, so none was compared.", "In our tests on oxides, the gap in r²SCAN with a U missed measured ones by 0.5 eV on average, and was about as often too wide as too narrow.", "r²SCAN+U can choose the wrong magnetic order, or give one to a crystal that really has none."], "caution": "Some of these results are doubtful; see the notes after them.", "values": {"formation_energy_eV_per_atom": -2.508, "energy_above_hull_meV_per_atom": 3, "band_gap_eV": 0.78, "gap_is_direct": false, "least_direct_gap_eV": 0.82, "density_g_per_cm3": 3.61, "volume_Å3_per_atom": 11.62, "magnetic_order": "ferromagnetic", "kind_of_order_is_decided_in_this_method": false, "net_moment_μB_per_formula_unit": 12.0, "dimensions_of_bonding": 3, "is_polar": false, "nearest_neighbours_Å": {"P–O": 1.5, "Mn–O": 1.89, "Ca–O": 2.29}, "neighbours": {"Ca": "8 O (7 at 2.29 to 2.61 and 1 at 3.02 Å) [2 more O at 3.17 Å]", "Mn1": "6 O (4 at 1.94 and 2 at 2.21 Å) [MnO₆ octahedron, uneven bonds, angles 79 to 101°]", "Mn2": "6 O (4 at 1.91 to 1.96, 1 at 2.25 and 1 at 2.62 Å) [1 more O at 2.88 Å]", "Mn3": "5 O (1 at 1.89, 3 at 1.93 and 1 at 2.13 Å) [MnO₅ square pyramid; 1 more O at 2.76 Å]", "P1, P2 and P3": "4 O at 1.50 to 1.56 Å", "O1 and O3": "1 P at 1.51 to 1.54 Å and 1 Mn at 1.96 to 2.13 Å (P–O–Mn 115 to 133°)", "O2": "3 Mn (1 at 1.91 and 2 at 1.94 Å)", "O4": "1 P at 1.50 Å, 1 Ca at 2.29 Å and 1 Mn at 2.62 Å", "O5": "1 P at 1.56 Å and 2 Mn at 1.93 and 2.25 Å", "O6": "1 P at 1.52 Å and 1 Mn at 1.89 Å (P–O–Mn 156°)", "O7": "1 P at 1.53 Å, 2 Mn at 2.21 Å and 1 Ca at 3.02 Å", "O8, O9 and O10": "1 P at 1.54 to 1.56 Å, 1 Mn at 1.92 to 1.94 Å (P–O–Mn 131 to 135°) and 1 Ca at 2.40 to 2.61 Å"}, "shortest_distances_of_other_pairs_Å": {"Mn–Mn": 3.11, "Ca–P": 3.18, "Ca–Mn": 3.75}, "lowest_mixture_of_other_formulas": [{"formula": "MnPO4", "space_group": "P2_1/c", "share_of_atoms": 0.642, "formation_energy_eV_per_atom": -2.34, "structure_is_by_analogy": true}, {"formula": "Ca9Mn(PO4)7", "space_group": "Cc", "share_of_atoms": 0.25, "formation_energy_eV_per_atom": -3.129, "structure_is_from": "the Materials Project"}, {"formula": "Mn7O8(PO4)", "space_group": "I4_1/acd", "share_of_atoms": 0.083, "formation_energy_eV_per_atom": -2.173, "structure_is_by_analogy": true}, {"formula": "MnO2", "space_group": "P4_2/mnm", "share_of_atoms": 0.025, "formation_energy_eV_per_atom": -1.836, "structure_is_from": "the Materials Project"}], "energy_above_that_mixture_meV_per_atom": 3}, "structure": {"cell": {"a": 7.357, "b": 6.221, "c": 10.271, "beta": 98.58}, "sites": [["Ca", "2e", 0.3386, 0.25, 0.8063], ["Mn", "2a", 0, 0, 0], ["Mn", "2e", 0.3223, 0.25, 0.226], ["Mn", "2e", 0.7662, 0.25, 0.4222], ["P", "2e", 0.2253, 0.25, 0.4947], ["P", "2e", 0.6748, 0.25, 0.1024], ["P", "2e", 0.7645, 0.25, 0.7466], ["O", "2e", 0.0484, 0.25, 0.3988], ["O", "2e", 0.1145, 0.25, 0.0902], ["O", "2e", 0.39, 0.25, 0.4176], ["O", "2e", 0.4907, 0.25, 0.018], ["O", "2e", 0.6312, 0.25, 0.2463], ["O", "2e", 0.8133, 0.25, 0.6084], ["O", "2e", 0.9408, 0.25, 0.8465], ["O", "4f", 0.212, 0.5462, 0.9122], ["O", "4f", 0.2457, 0.0586, 0.594], ["O", "4f", 0.3571, 0.5566, 0.2264]], "relaxed_in": "r²SCAN+U (U = 1.7 eV on Mn)", "before_relaxation": {"source": "a calculated one from the Materials Project", "space_group": "P2_1/m", "cell": {"a": 7.779, "b": 6.265, "c": 10.376, "beta": 99.45}, "sites": [["Ca", "2e", 0.3449, 0.25, 0.8072], ["Mn", "2a", 0, 0, 0], ["Mn", "2e", 0.3487, 0.25, 0.206], ["Mn", "2e", 0.7712, 0.25, 0.4352], ["P", "2e", 0.2104, 0.25, 0.4849], ["P", "2e", 0.6838, 0.25, 0.1143], ["P", "2e", 0.7423, 0.25, 0.7598], ["O", "2e", 0.0265, 0.25, 0.4097], ["O", "2e", 0.1176, 0.25, 0.0864], ["O", "2e", 0.3487, 0.25, 0.3937], ["O", "2e", 0.4982, 0.25, 0.0344], ["O", "2e", 0.6399, 0.25, 0.2571], ["O", "2e", 0.7884, 0.25, 0.6237], ["O", "2e", 0.9113, 0.25, 0.8621], ["O", "4f", 0.2116, 0.545, 0.9031], ["O", "4f", 0.2501, 0.0592, 0.5842], ["O", "4f", 0.3759, 0.5587, 0.2132]]}}, "notes_on_the_results": {"notes": ["DFT reaches this structure both by itself and after a learned potential has taken the relaxation's first steps. No distortion of lower symmetry was looked for, except any that an order of spins or orbitals brings, so the crystal may be unstable against one.", "Another state ties with parallel spins, which are shown by convention.", "Through its 8 O, Ca shares edges with 2 Mn and 2 P, and corners with 5 Mn and 4 P. Through its 6 O, Mn1 shares edges with 2 Ca and 2 Mn, and corners with 2 Mn (Mn–O–Mn 126°) and 4 P. Through its 6 O, Mn2 shares an edge with 1 P, and corners with 3 Ca, 3 Mn (Mn–O–Mn 117 to 126°) and 3 P. Through its 5 O, Mn3 shares corners with 2 Ca, 1 Mn (Mn–O–Mn 117°) and 5 P. Through its 4 O, P1 shares an edge with 1 Ca, and corners with 4 Mn. Through its 4 O, P2 shares an edge with 1 Mn, and corners with 3 Ca and 3 Mn. Through its 4 O, P3 shares an edge with 1 Ca, and corners with 1 Ca and 5 Mn.", "The relaxed crystal is itself among the listed phases, one from Alexandria.", "The magnetic order is undecided, since the lowest states are too close to rank with confidence.", "The gap depends on the order: in r²SCAN+U and on the same k-points, another state, with opposed spins and no net moment, has a gap that is 0.06 eV wider.", "Occupations of the d shells' natural orbitals, out of 1 for each spin, with U = 1.7 eV on Mn: Mn1, majority 1.00, 0.99 × 2, 0.98, 0.47 and minority 0.23, 0.13, 0.09, 0.05, 0.04; Mn2, majority 1.00, 0.99 × 2, 0.98, 0.45 and minority 0.23, 0.12, 0.08, 0.07, 0.05; Mn3, majority 0.99 × 3, 0.98, 0.42 and minority 0.23, 0.11, 0.08, 0.07, 0.06.", "The electrons with a U may settle in several states, and this is the lowest that a search found in this cell.", "The band gap is indirect, from the zone-boundary point k = (0, 0, 0.5) to the zone-boundary point k = (0.5, 0, −0.5). Both edges of the gap belong to the majority spin. The least direct gap within one spin lies at the zone-boundary point k = (0, 0, 0.5). Here k is in the reciprocal axes of the conventional cell."]}, "run_times": {"relaxation_and_ground_state": ["The learned potential PET-OMat, first guess at the structure, which DFT may not use (40 atoms): 15 s on 4 vCPUs (AMD EPYC).", "r²SCAN+U single point, 50 runs (spin-polarised): from 12 s (40 atoms, 18 k-points) to 1.8 min (80 atoms, 48 k-points) on 16 vCPUs, summing to 31 min.", "r²SCAN+U single point, 2 runs (40 atoms, 12 k-points, spin-polarised, light settings): 23 to 27 s each on 4 vCPUs (AMD EPYC).", "r²SCAN+U search for the lowest filling of the orbitals, 3 runs (40 atoms, 8 k-points, spin-polarised, light settings): 51 to 66 s each on 4 vCPUs (AMD EPYC), summing to 3.0 min.", "r²SCAN+U relaxation, 2 runs (40 atoms, spin-polarised): 41 s (18 k-points, 9 steps) and 52 s (48 k-points, 7 steps) on 16 vCPUs (AMD EPYC).", "r²SCAN+U single point with band energies, 2 runs (40 atoms, 96 k-points, spin-polarised): 43 s (bands at 20 k-points) and 96 s (bands at 100 k-points) on 16 vCPUs (AMD EPYC).", "Together these used 9.5 vCPU-hours."]}}